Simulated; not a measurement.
{"step": "CH2C(O)CHC(CH2)O* + O* → CH2C(O)CHC(CH)O* + OH*", "face": "Pt(111)", "about": "Part of a network of reactions for the thermal atomic layer deposition of Pt on itself. The slab was cut from the crystal at rev-vdW-DF2's lattice (a = 3.954 Å), and is 6.8 Å thick, with its lowest 50% of atoms held. In rev-vdW-DF2's tests of this slab with Cl, CO and an adatom, a finer k-mesh than the energies' moved an energy of adsorption by up to 0.02 eV (1.5%), a wider cell (where the site was the same) by 0.03 eV (1.7%), and more held layers by 0.04 eV (2.7%), where the percentages are of those energies' mean size.", "method": "Plane-wave PAW DFT in our DFT code. rev-vdW-DF2 made the structures and vibrations, from starts that learned potentials proposed, and r²SCAN+rVV10, optB88-vdW and RPBE are single points on those structures. optB88-vdW is close kin to rev-vdW-DF2, so their agreement shows little, and RPBE has no dispersion, so it binds large fragments too weakly. A star marks what is adsorbed. Each fragment is alone in its cell on a clean face, where a film that grows is crowded and rough. Energies are electronic, with no zero-point energy unless they say so. The slab is Pt76, with its lowest 38 atoms held, in a cell of 1.29 nm² by 25 Å, with a dipole correction. Its k-mesh is 2×2 shifted for structures and 3×3 shifted for energies, which are extrapolated from a Gaussian smearing of 0.2 eV. Each energy had a search for lower electronic states. rev-vdW-DF2's also tested for a magnet, and the other methods have spin only where it found one. Wavenumbers are with the slab held still, so by the reduced mass the stretch of a bond to one of its atoms is too low, by up to about half where that atom is much the lighter. Reactants and products are each at their lowest found, and apart, from runs that aren't among those timed here. Atoms count as bonded within 1.22 times the sum of their covalent radii plus 0.1 Å, and hollows of different stacking aren't told apart.", "search": "The learned potential PET-MAD began 18 scans and 40 guesses with the bonds half made, and refined the lowest, which it also tried at 24 other places. Another learned potential climbed from 32 copies of the lowest tops. DFT tried 2 of the lowest paths, and a lower one may exist. Moves between sites and conformers are taken to be faster than the step. One calculator jumped between all these structures, which is the likely cause of any warning on its trajectory's energy.", "known_errors": ["Against 15 barriers of small molecules on Ru, Rh, Ir and NiAl, derived from measurements (three are those of functionals that match molecular beams, one of them RPBE), the mean absolute error was 0.41 eV (46% of the mean size) in rev-vdW-DF2, 0.50 (55%) in r²SCAN+rVV10, 0.35 (39%) in optB88-vdW and 0.16 (18%) in RPBE. On average rev-vdW-DF2 put the 7 from the gas 0.56 eV (77%) too low, the 5 splittings on the surface 0.29 eV (31%) too low and the 3 recombinations 0.28 eV (22%) too high. In rev-vdW-DF2, 29 differences between them of over 0.2 eV (0.87 on average) were 58% off, and 86% had the right sign. So rev-vdW-DF2 missed our pass mark (0.2 eV and 25%, with differences under 50% off and 85% right in sign). RPBE met it. Trends between faces are barely tested. No measured case had a halogen, a precursor or a large ligand, or was on Mo or a silicide.", "A random 162 steps were searched again on PET-MAD alone, about three times as hard and from another seed. In rev-vdW-DF2 its top was over 0.1 eV lower (about 14% of a typical barrier) in 24, and that much higher in 11. Only 10 of the lower ones were converged saddles that lead to the products, and those were at most 0.5 eV lower.", "As a test of the program alone, VASP made r²SCAN+rVV10 single points on the same structures for 1099 steps of smaller fragments without spin. Its barriers differed from our DFT code's by a mean 0.004 eV (0.6% of their mean size), and by at most 0.03."], "outcome": "The top is a saddle that was converged on DFT's forces, with a negative curvature along its mode. DFT relaxations from its two sides gave the structures before and after it. Those could stop at 0.05 eV/Å, so either may be a shelf and no true minimum.", "top_above_the_reactants_eV": {"rev-vdW-DF2": 1.61, "r²SCAN+rVV10": 1.75, "optB88-vdW": 1.67, "RPBE": 1.64, "range": "0.14 eV, 8% of their mean size (0.14 eV without RPBE)"}, "reaction_energy_eV": {"rev-vdW-DF2": 0.17, "r²SCAN+rVV10": 0.31, "optB88-vdW": 0.2, "RPBE": -0.12, "range": "0.43 eV, 215% of their mean size (0.14 eV without RPBE)", "signs": "differ, but only by RPBE's"}, "rates": {"about": "By transition-state theory, at kT/h over the highest in free energy of the top and the two sides, with no tunnelling, diffusion or count of equivalent paths. Where two fragments meet, a constant is per site, and is to be multiplied by both coverages. The adsorbate's atoms vibrate harmonically on a rigid slab, with imaginary modes and those under 50 cm⁻¹ raised to that, which understates the entropy of what is loosely bound.", "°C": [200, 300, 400], "forward": {"rev-vdW-DF2_zero_point_change_to_the_top_eV": -0.18, "rev-vdW-DF2_prefactor_over_the_top_at_300_°C_per_s": "5.9e+12", "log10_rate_constant_per_s": {"rev-vdW-DF2": [-2.6, 0.1, 2.1], "r²SCAN+rVV10": [-4.1, -1.1, 1.0], "optB88-vdW": [-3.2, -0.4, 1.6], "RPBE": [-2.9, -0.1, 1.9], "range": [1.5, 1.2, 1.1], "range_without_RPBE": [1.5, 1.2, 1.1]}}, "backward": {"rev-vdW-DF2_zero_point_change_to_the_top_eV": -0.15, "rev-vdW-DF2_prefactor_over_the_top_at_300_°C_per_s": "1.3e+12", "log10_rate_constant_per_s": {"rev-vdW-DF2": [-1.6, 0.8, 2.5], "r²SCAN+rVV10": [-1.6, 0.8, 2.5], "optB88-vdW": [-2.0, 0.5, 2.2], "RPBE": [-5.0, -2.0, 0.1], "range": [3.4, 2.8, 2.4], "range_without_RPBE": [0.4, 0.3, 0.3]}}}, "in_rev-vdW-DF2": {"apart": {"CH2C(O)CHC(CH2)O*": "C to 1 Pt (×3); O to 1 Pt (×2)", "O*": "O to 3 Pt", "CH2C(O)CHC(CH)O*": "C to 2 Pt; C to 1 Pt (×2); O to 1 Pt", "OH*": "O to 2 Pt"}, "along_the_path": {"before": {"eV_against_the_top_on_the_structures_mesh": -1.11, "parting_C9–H10_Å": 1.1, "forming_H10–O13_Å": 2.74, "bonded": "C to 1 Pt (×3); O to 1 Pt (×2); O to 3 Pt"}, "top": {"eV_against_the_top_on_the_structures_mesh": 0.0, "parting_C9–H10_Å": 1.49, "forming_H10–O13_Å": 1.15, "bonded": "C to 1 Pt (×3); O to 1 Pt (×2); O to 2 Pt"}, "after": {"eV_against_the_top_on_the_structures_mesh": -0.38, "parting_C9–H10_Å": 2.73, "forming_H10–O13_Å": 0.98, "bonded": "C to 1 Pt (×3); O to 1 Pt (×2); C to 2 Pt; O to 2 Pt"}}, "at_the_top": {"bonds_to_the_slab_Å": {"C1–Pt(s)": [2.12], "O5–Pt(s)": [2.14], "C6–Pt(s)": [2.17], "C9–Pt(s)": [2.03], "O12–Pt(s)": [2.11], "O13–Pt(s)": [2.07, 2.08]}, "own_bonds_Å": {"C1–C4": 1.47, "C4–O5": 1.28, "C4–C6": 1.48, "C6–C8": 1.48, "C8–C9": 1.46, "C8–O12": 1.29, "H10–O13": 1.15}, "bader_charge_e": -1.02, "bader_charges_e": {"C1": -0.07, "C4": 0.79, "O5": -1.03, "C6": -0.09, "C8": 0.77, "C9": -0.24, "O12": -1.02, "O13": -0.81}, "work_function_eV": {"clean": 5.95, "with_it": 5.47}, "d_band_centre_of_the_bonded_atoms_when_clean_eV": -2.18, "largest_move_of_a_slab_atom_Å": 0.18, "wavenumbers_cm-1": "1078i 103 128 155 222 261 288 298 306 346 355 423 448 479 495 568 632 642 683 768 792 849 888 917 997 1007 1023 1115 1157 1185 1267 1288 1349 1374 1409 2985 2988 3042 3069", "structure_Å": "C1 0.00 0.00 2.23; H2 0.32 0.97 2.63; H3 0.56 -0.85 2.64; C4 -1.46 -0.23 2.22; O5 -1.90 -1.43 2.13; C6 -2.35 0.94 2.21; H7 -1.95 1.86 2.64; C8 -3.83 0.84 2.14; C9 -4.59 2.09 1.99; H10 -6.07 1.97 1.91; H11 -4.21 2.96 2.54; O12 -4.41 -0.30 2.06; O13 -7.17 1.90 1.57; Pt(s) 0.33 0.00 0.14; Pt(s) -1.93 -1.76 0.01; Pt(s) -2.17 1.16 0.05; Pt(s) -4.65 2.29 -0.03; Pt(s) -4.59 -0.63 -0.02; Pt(s) -7.20 0.49 0.05; Pt(s) -7.44 3.33 0.08"}}, "run_times": ["a search for a fragment's poses with the learned potential PET-MAD (88 atoms): 958 s on 16 vCPUs (Intel Xeon).", "a search for a step's saddles with the learned potential PET-MAD (89 atoms): 2,182 s on 16 vCPUs (Intel Xeon).", "rev-vdW-DF2 search for a saddle and its ends in our DFT code, with the learned potential PET-MAD choosing the steps (89 atoms): 3,673 s on 16 vCPUs (Intel Xeon).", "rev-vdW-DF2 relaxation of a slab in our DFT code (76 atoms): 85 s on 16 vCPUs (Intel Xeon).", "rev-vdW-DF2 single point on a slab in our DFT code, with a search for lower electronic states, 3 runs (76 to 89 atoms): 26 to 963 s each on 16 vCPUs (AMD EPYC).", "r²SCAN+rVV10 single point on a slab in our DFT code, with a search for lower electronic states, 2 runs (76 to 89 atoms): 201 to 299 s each on 16 vCPUs (AMD EPYC).", "optB88-vdW single point on a slab in our DFT code, with a search for lower electronic states, 2 runs (76 to 89 atoms): 106 to 143 s each on 16 vCPUs (AMD EPYC, Intel Xeon).", "RPBE single point on a slab in our DFT code, with a search for lower electronic states, 2 runs (76 to 89 atoms): 88 to 239 s each on 16 vCPUs (Intel Xeon).", "searches for saddles and their ends with a learned potential, and not DFT (89 atoms): 18 s on one shared H100.", "rev-vdW-DF2 force constants of an adsorbate by finite differences in our DFT code, 3 runs (89 atoms): 817 to 1,238 s each on 16 vCPUs (AMD EPYC, Intel Xeon)."]}